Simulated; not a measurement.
{"formula": "RhIr(BO3)2", "space_group": "R-3", "property": "electric field gradients and quadrupole couplings", "method": {"name": "r²SCAN", "program": "dft", "known_error": "These runs use's own PAW data, which differ from the ground state's."}, "notes": ["The gradients are for atoms at rest. Vzz is the tensor's principal value of largest size. A coupling is the size of eQVzz/h, for the isotope's tabulated quadrupole moment Q (Stone, IAEA, INDC(NDS)-0833, 2021).", "Spin–orbit coupling is left out, which can move the gradients at and beside Ir. In our tests it moved some heavy elements' by next to nothing, and Bi's in Bi₂Se₃ by over half.", "The remaining notes are on the crystal's structure and ground state.", "In our tests on compounds of Rh, Ir, Pd, Pt or Au with oxygen or a halogen, the gap in r²SCAN was typically 30 to 50% narrower than HSE06's, which may itself be too wide."], "structure": {"cell": {"a": 4.669, "c": 14.492}, "sites": [["Rh", "3a", 0, 0, 0], ["Ir", "3b", 0, 0, 0.5], ["B", "6c", 0, 0, 0.2503], ["O", "18f", 0.0006, 0.2943, 0.25]], "relaxed_in": "r²SCAN", "starting_structure": "a calculated one from the Open Quantum Materials Database"}, "values": {"sites": {"Rh": {"Vzz_1e21_V_per_m2": -0.75, "asymmetry": 0.0}, "Ir": {"Vzz_1e21_V_per_m2": -2.53, "asymmetry": 0.0, "Vzz_axis": "along c", "isotope": "191Ir", "quadrupole_coupling_size_MHz": 49.9, "highest_NQR_line_MHz": 25.0}, "B": {"Vzz_1e21_V_per_m2": 2.68, "asymmetry": 0.0, "isotope": "11B", "quadrupole_coupling_size_MHz": 2.63, "highest_NQR_line_MHz": 1.32}, "O": {"Vzz_1e21_V_per_m2": -12.0, "asymmetry": 0.16, "isotope": "17O", "quadrupole_coupling_size_MHz": 7.43, "highest_NQR_line_MHz": 2.22}}}, "ground_state": {"method": "r²SCAN", "program": "dft", "energy_above_hull_meV_per_atom": 46, "magnetic_order": "none"}, "notes_on_the_results": {"notes": ["By Löwdin's projections in the DFT code, Ir's d orbitals hold 7.27 electrons, and dxy + dx²−y² − (dxz + dyz)/2 − dz² is +0.07, with z along the axis of Vzz. These counts move charge from anions to cations, so they compare only between sites with like neighbours, and to about 0.03 electron. A positive imbalance makes Vzz more positive, but uneven p orbitals, which aren't counted, often outweigh it.", "The gradient at Ir is less sure than the known error says."]}, "run_times": {"this_property": ["r²SCAN single point with electric field gradients (10 atoms, 448 k-points): 25 s on 4 vCPUs (Intel Xeon).", "r²SCAN single point (10 atoms, 448 k-points): 10 s on 4 vCPUs (AMD EPYC).", "Together these used 2.3 vCPU-minutes."]}}